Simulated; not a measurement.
{"series": "Ions by the loss of Cl from WOₙCl2, in the gas", "what_changes": "the number of O ligands, n", "about": "These values are gathered from the members' own records, and the series may have further members that aren't given here. A pair of members is compared in the methods that have both. The methods disagree on it if two put it in opposite orders, each by more than any stated margin, and it's otherwise too close to tell if one is within that margin. Signs are counted likewise. A percentage is null where the mean size is within the margin. Agreement between methods doesn't show that they're right.", "quantities": [{"quantity": "the threshold at 0 K of dissociative attachment, with the electron on what is lost, in eV", "methods_and_checks": ["A threshold is the least energy that an electron has to bring for the parts at rest, with no barrier or resonance calculated, and a negative one means that the step gives out energy. Single points in PySCF, in a triple-zeta basis with diffuse functions (quadruple zeta for CCSD(T)), on ωB97X-D3(BJ) structures, with a shared spin–orbit shift and, unless the value is vertical, zero-point energy. A member may never have been made. Each ion has the lowest form that any start reached. Other isomers weren't searched for, and may lie lower. Thresholds of attachment aren't checked against measurements."], "members": [{"member": "e⁻ + WCl2 → WCl + Cl⁻", "note": "The triplet of WCl2 lies too close to its quintet to be sure of its spin.", "ωB97M-V": 0.97, "PBE0-D3(BJ)": 0.97, "r²SCAN-D4": 0.98, "B2GP-PLYP-D3(BJ)": 1.08, "CCSD(T)": 0.96}, {"member": "e⁻ + WOCl2 → WOCl + Cl⁻", "note": "The singlet of WOCl2 lies too close to its triplet to be sure of its spin.", "ωB97M-V": 1.1, "PBE0-D3(BJ)": 1.12, "r²SCAN-D4": 1.16, "B2GP-PLYP-D3(BJ)": 1.2, "CCSD(T)": 1.06}, {"member": "e⁻ + WO2Cl2 → WO2Cl + Cl⁻", "ωB97M-V": 0.96, "PBE0-D3(BJ)": 1.1, "r²SCAN-D4": 1.16, "B2GP-PLYP-D3(BJ)": 1.21, "CCSD(T)": 1.04}], "agreement": {"margin": 0.05, "all methods": {"on_each_member's_sign": {"agree": 3, "disagree": 0}, "on_each_pair's_order": {"agree": 1, "disagree": 0, "too_close_to_tell": 2}}, "PBE0-D3(BJ) against ωB97M-V": {"on_each_member's_sign": {"agree": 3, "disagree": 0}, "on_each_pair's_order": {"agree": 1, "disagree": 0, "too_close_to_tell": 2}, "mean_difference": 0.0533, "mean_absolute_difference_as_percent_of_the_mean_size": 5.3, "mean_absolute_difference_in_changes_between_members_as_percent_of_their_mean_size": 100.0}, "r²SCAN-D4 against ωB97M-V": {"on_each_member's_sign": {"agree": 3, "disagree": 0}, "on_each_pair's_order": {"agree": 1, "disagree": 0, "too_close_to_tell": 2}, "mean_difference": 0.09, "mean_absolute_difference_as_percent_of_the_mean_size": 8.9, "mean_absolute_difference_in_changes_between_members_as_percent_of_their_mean_size": 135.7}, "B2GP-PLYP-D3(BJ) against ωB97M-V": {"on_each_member's_sign": {"agree": 3, "disagree": 0}, "on_each_pair's_order": {"agree": 1, "disagree": 0, "too_close_to_tell": 2}, "mean_difference": 0.153, "mean_absolute_difference_as_percent_of_the_mean_size": 15.2, "mean_absolute_difference_in_changes_between_members_as_percent_of_their_mean_size": 107.1}, "CCSD(T) against ωB97M-V": {"on_each_member's_sign": {"agree": 3, "disagree": 0}, "on_each_pair's_order": {"agree": 1, "disagree": 0, "too_close_to_tell": 2}, "mean_difference": 0.01, "mean_absolute_difference_as_percent_of_the_mean_size": 4.3, "mean_absolute_difference_in_changes_between_members_as_percent_of_their_mean_size": 85.7}}}, {"quantity": "the threshold at 0 K of dissociative ionisation, in eV", "methods_and_checks": ["A threshold is the least energy that an electron has to bring for the parts at rest, with no barrier or resonance calculated, and a negative one means that the step gives out energy. Single points in PySCF, in a triple-zeta basis with diffuse functions (quadruple zeta for CCSD(T)), on ωB97X-D3(BJ) structures, with a shared spin–orbit shift and, unless the value is vertical, zero-point energy. A member may never have been made. Each ion has the lowest form that any start reached. Other isomers weren't searched for, and may lie lower. The check that follows covers only the members that are marked as within it. On 16 measured thresholds of dissociative ionisation (of halomethanes, three hydrides and three carbonyls), ωB97M-V is off by a mean of 0.25 eV (2.1%), which passes the limit of 3% that was set beforehand, as do its trends."], "members": [{"member": "e⁻ + WCl2 → WCl⁺ + Cl + 2 e⁻", "note": "The triplet of WCl2 lies too close to its quintet to be sure of its spin.", "ωB97M-V": 12.46, "PBE0-D3(BJ)": 12.47, "r²SCAN-D4": 12.54, "B2GP-PLYP-D3(BJ)": 12.43, "CCSD(T)": 12.39}, {"member": "e⁻ + WOCl2 → WOCl⁺ + Cl + 2 e⁻", "note": "The singlet of WOCl2 lies too close to its triplet to be sure of its spin.", "ωB97M-V": 13.21, "PBE0-D3(BJ)": 13.17, "r²SCAN-D4": 13.2, "B2GP-PLYP-D3(BJ)": 13.11, "CCSD(T)": 13.1}, {"member": "e⁻ + WO2Cl2 → WO2Cl⁺ + Cl + 2 e⁻", "ωB97M-V": 14.13, "PBE0-D3(BJ)": 14.09, "r²SCAN-D4": 14.15, "B2GP-PLYP-D3(BJ)": 13.99, "CCSD(T)": 13.99}], "agreement": {"margin": 0.05, "all methods": {"on_each_member's_sign": {"agree": 3, "disagree": 0}, "on_each_pair's_order": {"agree": 3, "disagree": 0}}, "PBE0-D3(BJ) against ωB97M-V": {"on_each_member's_sign": {"agree": 3, "disagree": 0}, "on_each_pair's_order": {"agree": 3, "disagree": 0}, "mean_difference": -0.0233, "mean_absolute_difference_as_percent_of_the_mean_size": 0.2, "mean_absolute_difference_in_changes_between_members_as_percent_of_their_mean_size": 3.0}, "r²SCAN-D4 against ωB97M-V": {"on_each_member's_sign": {"agree": 3, "disagree": 0}, "on_each_pair's_order": {"agree": 3, "disagree": 0}, "mean_difference": 0.03, "mean_absolute_difference_as_percent_of_the_mean_size": 0.3, "mean_absolute_difference_in_changes_between_members_as_percent_of_their_mean_size": 5.4}, "B2GP-PLYP-D3(BJ) against ωB97M-V": {"on_each_member's_sign": {"agree": 3, "disagree": 0}, "on_each_pair's_order": {"agree": 3, "disagree": 0}, "mean_difference": -0.09, "mean_absolute_difference_as_percent_of_the_mean_size": 0.7, "mean_absolute_difference_in_changes_between_members_as_percent_of_their_mean_size": 6.6}, "CCSD(T) against ωB97M-V": {"on_each_member's_sign": {"agree": 3, "disagree": 0}, "on_each_pair's_order": {"agree": 3, "disagree": 0}, "mean_difference": -0.107, "mean_absolute_difference_as_percent_of_the_mean_size": 0.8, "mean_absolute_difference_in_changes_between_members_as_percent_of_their_mean_size": 4.2}}}, {"quantity": "the threshold at 0 K of dissociative attachment, with the electron on what remains, in eV", "methods_and_checks": ["A threshold is the least energy that an electron has to bring for the parts at rest, with no barrier or resonance calculated, and a negative one means that the step gives out energy. Single points in PySCF, in a triple-zeta basis with diffuse functions (quadruple zeta for CCSD(T)), on ωB97X-D3(BJ) structures, with a shared spin–orbit shift and, unless the value is vertical, zero-point energy. A member may never have been made. Each ion has the lowest form that any start reached. Other isomers weren't searched for, and may lie lower. Thresholds of attachment aren't checked against measurements."], "members": [{"member": "e⁻ + WCl2 → WCl⁻ + Cl", "note": "The triplet of WCl2 lies too close to its quintet to be sure of its spin.", "ωB97M-V": 2.87, "PBE0-D3(BJ)": 3.14, "r²SCAN-D4": 3.27, "B2GP-PLYP-D3(BJ)": 3.04, "CCSD(T)": 2.81}, {"member": "e⁻ + WOCl2 → WOCl⁻ + Cl", "note": "The methods disagree on the spin of WOCl⁻: the singlet is lower in r²SCAN-D4, by up to 0.07 eV. The relaxed WOCl⁻ is taken as the triplet in every method. The singlet of WOCl2 lies too close to its triplet to be sure of its spin.", "ωB97M-V": 2.71, "PBE0-D3(BJ)": 2.99, "r²SCAN-D4": 3.23, "B2GP-PLYP-D3(BJ)": 2.85, "CCSD(T)": 2.68}, {"member": "e⁻ + WO2Cl2 → WO2Cl⁻ + Cl", "ωB97M-V": 1.92, "PBE0-D3(BJ)": 2.17, "r²SCAN-D4": 2.38, "B2GP-PLYP-D3(BJ)": 2.21, "CCSD(T)": 1.95}], "agreement": {"margin": 0.05, "all methods": {"on_each_member's_sign": {"agree": 3, "disagree": 0}, "on_each_pair's_order": {"agree": 2, "disagree": 0, "too_close_to_tell": 1}}, "PBE0-D3(BJ) against ωB97M-V": {"on_each_member's_sign": {"agree": 3, "disagree": 0}, "on_each_pair's_order": {"agree": 3, "disagree": 0}, "mean_difference": 0.267, "mean_absolute_difference_as_percent_of_the_mean_size": 10.7, "mean_absolute_difference_in_changes_between_members_as_percent_of_their_mean_size": 3.2}, "r²SCAN-D4 against ωB97M-V": {"on_each_member's_sign": {"agree": 3, "disagree": 0}, "on_each_pair's_order": {"agree": 2, "disagree": 0, "too_close_to_tell": 1}, "mean_difference": 0.46, "mean_absolute_difference_as_percent_of_the_mean_size": 18.4, "mean_absolute_difference_in_changes_between_members_as_percent_of_their_mean_size": 12.6}, "B2GP-PLYP-D3(BJ) against ωB97M-V": {"on_each_member's_sign": {"agree": 3, "disagree": 0}, "on_each_pair's_order": {"agree": 3, "disagree": 0}, "mean_difference": 0.2, "mean_absolute_difference_as_percent_of_the_mean_size": 8.0, "mean_absolute_difference_in_changes_between_members_as_percent_of_their_mean_size": 15.8}, "CCSD(T) against ωB97M-V": {"on_each_member's_sign": {"agree": 3, "disagree": 0}, "on_each_pair's_order": {"agree": 3, "disagree": 0}, "mean_difference": -0.02, "mean_absolute_difference_as_percent_of_the_mean_size": 1.6, "mean_absolute_difference_in_changes_between_members_as_percent_of_their_mean_size": 9.5}}}]}